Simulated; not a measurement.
{"formula": "Zn4V2O9", "space_group": "P2_1", "property": "point defect", "of": {"defect": "interstitial V"}, "method": {"name": "DD-RSH-CAM supercell at one k-point, with the atoms held where r²SCAN left them after a search in PBEsol, and corrected for its size", "program": "VASP 6.6.1, with our DFT code for the band gap and the permittivities, and pydefect 0.10.1 for the correction", "known_error": "This sort of defect wasn't checked systematically, but donors' levels deeper than 0.1 eV were 0.4 eV from measured ones on average, and anion vacancies' 0.2 eV."}, "notes": ["Charges from +5 to +1 were calculated, in a supercell of 120 atoms whose images lie 10.4 Å apart. There, at one mean-value k-point, away from Γ, VASP relaxed 26 defect structures with PBEsol, and then, with r²SCAN, the best at each charge that the defect held. A relaxation stops, often at its first step in the second functional, once it is predicted to gain under 4 meV more in the first or 8 meV in the second, and that gain is counted. One that runs out of steps may have up to 50 meV left. The size correction (after Kumagai and Oba) uses a static permittivity of 10.6 to 14.1 by axis.", "Only its likeliest places were calculated, so a lower one may have been missed. Only the nearest neighbours are listed, so longer bonds may be left out.", "The remaining notes are on the crystal's structure and ground state.", "In our tests on thirteen oxides of pentavalent V, the gap in r²SCAN was from 13% narrower than the measured one to 30% wider, and more often wider."], "caution": "Some of these results are doubtful; see the notes after them.", "structure": {"cell": {"a": 9.668, "b": 8.135, "c": 10.326, "beta": 117.27}, "sites": [["Zn", "2a", 0.0635, 0, 0.2366], ["Zn", "2a", 0.0664, 0.3882, 0.2273], ["Zn", "2a", 0.1936, 0.7517, 0.0823], ["Zn", "2a", 0.2518, 0.0068, 0.7402], ["Zn", "2a", 0.2607, 0.3816, 0.7376], ["Zn", "2a", 0.285, 0.7031, 0.3885], ["Zn", "2a", 0.3976, 0.4536, 0.2069], ["Zn", "2a", 0.4403, 0.0301, 0.2824], ["V", "2a", 0.0425, 0.7037, 0.5565], ["V", "2a", 0.144, 0.1748, 0.0035], ["V", "2a", 0.3598, 0.1894, 0.5202], ["V", "2a", 0.4678, 0.6776, 0.9696], ["O", "2a", 0.0115, 0.1824, 0.0794], ["O", "2a", 0.0581, 0.878, 0.6616], ["O", "2a", 0.0796, 0.5307, 0.6683], ["O", "2a", 0.0716, 0.3144, 0.8707], ["O", "2a", 0.131, 0.1964, 0.6013], ["O", "2a", 0.1377, 0.9768, 0.9455], ["O", "2a", 0.1848, 0.718, 0.5096], ["O", "2a", 0.1863, 0.1892, 0.3658], ["O", "2a", 0.2214, 0.5411, 0.2342], ["O", "2a", 0.2591, 0.8911, 0.2555], ["O", "2a", 0.3205, 0.2277, 0.1486], ["O", "2a", 0.3456, 0.195, 0.8852], ["O", "2a", 0.3461, 0.6294, 0.0454], ["O", "2a", 0.3825, 0.3713, 0.6076], ["O", "2a", 0.3972, 0.0253, 0.6404], ["O", "2a", 0.4154, 0.8555, 0.878], ["O", "2a", 0.4482, 0.5263, 0.8454], ["O", "2a", 0.4987, 0.1765, 0.4597]], "relaxed_in": "r²SCAN", "starting_structure": "a measured one from the Crystallography Open Database"}, "values": {"host_band_gap_eV": 5.65, "stable_charges": [5, 4, 3, 2, 1, 0], "further_charges_may_be_stable": true, "transition_levels": [{"charges": "+5/+4", "above_valence_band_eV": 0.38, "below_conduction_band_eV": 5.27}, {"charges": "+4/+3", "above_valence_band_eV": 1.73, "below_conduction_band_eV": 3.92}, {"charges": "+3/+2", "above_valence_band_eV": 2.02, "below_conduction_band_eV": 3.63}, {"charges": "+2/+1", "above_valence_band_eV": 2.14, "below_conduction_band_eV": 3.51}, {"charges": "+1/0", "above_valence_band_eV": null, "below_conduction_band_eV": null}]}, "ground_state": {"method": "r²SCAN", "program": "our DFT code", "energy_above_hull_meV_per_atom": 8, "magnetic_order": "none"}, "notes_on_the_results": {"notes": ["VASP then ran DD-RSH-CAM on five of the defect's structures and on the perfect cell, with the atoms held. Those are the states that were stable in r²SCAN or might become so, and the hybrid hasn't tested any other charge. The valence-band top is the perfect cell's highest level, moved by r²SCAN's step from its k-point to the true top, and the gap of 5.6 eV is DD-RSH-CAM's by our DFT code. DD-RSH-CAM's share of exact exchange falls from 100% at short range to 23% at long range, which is the inverse of the crystal's electronic permittivity, and is half way between at 0.4 Å. Where a band edge is made of d levels whose shell isn't full, DD-RSH-CAM's gap can be far too wide: by 1 to 3 eV in the monoxides from MnO to NiO (Liu et al., 2020, J. Phys.: Condens. Matter 32, 015502). In our tests it is 0.7 eV too wide in TiO₂, whose shell is empty, and in LiCoO₂, whose cobalt has no moment, it is 6.5 eV where HSE06 gives 4.2.", "As the Fermi level rises through the gap, the defect's charge goes from +5 to +4, then +3, then +2, then +1, then 0. (+5/+4) lies 0.38 eV above the valence-band top and 5.27 eV below the conduction-band bottom. (+4/+3) lies 1.73 eV above the valence-band top and 3.92 eV below the conduction-band bottom. (+3/+2) lies 2.02 eV above the valence-band top and 3.63 eV below the conduction-band bottom. (+2/+1) lies 2.14 eV above the valence-band top and 3.51 eV below the conduction-band bottom. (+1/0) isn't settled: at a charge of 0, a further electron may well be held like the one before it, but this method can't show by how much. It isn't known whether the defect can turn negative.", "Counting from the valence-band top, the study from r²SCAN's energies, in HSE06's gap of 4.0 eV, has (+5/+4) at 0.82 eV; (+4/+3) at 1.65 eV; (+3/+2) at 2.42 eV; (+2/+1) at 2.62 eV; (+1/0) not settled. That puts (+5/+4) 3.17 eV, (+4/+3) 2.34 eV, (+3/+2) 1.57 eV and (+2/+1) 1.37 eV below HSE06's conduction-band bottom.", "At a charge of +3, with two unpaired electrons and 97% of the atoms' spin on one V, it has 6 O at 1.88 to 2.15 Å, and one Zn atom has moved 0.8 Å away from it. At a charge of +2, with three unpaired electrons and 96% of the atoms' spin on two V, it has 6 O at 1.99 to 2.15 Å, and one Zn atom has moved 0.9 Å away from it. At a charge of +4, with one unpaired electron and 86% of the atoms' spin on one V, it has 4 O at 1.71 to 2.01 Å, and 2 Zn atoms have moved 1.0 Å away from it. At a charge of +1, with four unpaired electrons and 96% of the atoms' spin on three V, it has 6 O at 1.91 to 2.15 Å. At a charge of +5, it has 4 O at 1.69 to 1.84 Å, and one Zn atom has moved 1.2 Å away from it.", "At a charge of +2, DD-RSH-CAM leaves a force of 3.5 eV/Å, net of any in the perfect cell, on an atom, so that state might gain up to some tenths of an eV by relaxing.", "Where V has a partly filled d or f shell, its levels are less sure, since its structures and spins are r²SCAN's, and a hybrid too can misplace such a shell. At a charge of +5 the correction for the cell's size is 3.4 eV. It takes the charge as a point, and hasn't been tested here at so high a charge, so what rests on that state is less sure than usual.", "The charge +2 is stable by only 0.06 eV, which is within this method's error, so it may not be stable at all."]}, "run_times": {"this_property": ["Our DFT code, r²SCAN DFPT permittivity and Born charges with their ground state (60 atoms, 24 k-points, further k-points of its own for the field's response): 2.0 min on 16 vCPUs (AMD EPYC).", "Our DFT code, RPA@r²SCAN dielectric matrix at one q-point with its ground state (60 atoms, 1 k-point, 3,011 empty bands, 100 eV screening cutoff): 3.2 min on 16 vCPUs (AMD EPYC).", "Our DFT code, DD-RSH-CAM single point (60 atoms, 20 k-points): 16 min on 32 vCPUs (AMD EPYC).", "Our DFT code, DD-RSH-CAM's screened stand-in single point with band energies (60 atoms, 20 k-points, bands at 2 k-points): 72 min on 32 vCPUs (AMD EPYC).", "Our DFT code, r²SCAN single point (60 atoms, 16 k-points): 45 s on 4 vCPUs (Intel Xeon 6975P-C).", "Our DFT code, HSE06 single point with band energies (60 atoms, 20 k-points, bands at 2 k-points): 34 min on 32 vCPUs (AMD EPYC).", "Our DFT code, r²SCAN single point with band energies (60 atoms, 30 k-points, bands at 4 k-points): 80 s on 4 vCPUs (AMD EPYC 9R45).", "Our DFT code, r²SCAN DFPT Γ-point phonons, permittivity and Born charges with their ground state (60 atoms, 24 k-points, further k-points of its own for the field's response): 14 min on 16 vCPUs (AMD EPYC).", "pydefect, finite-size charge corrections, 37 runs: 2 to 4 s each on 4 vCPUs, summing to 92 s.", "Its runs, timed or not, include those on the perfect crystal, and the semilocal search for the defect's structures."]}}